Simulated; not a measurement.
{"series": "The ions of MoO2(NH2)ₙ, in the gas", "what_changes": "the number of NH2 ligands, n", "about": "These values are gathered from the members' own records, and the series may have further members that aren't given here. A pair of members is compared in the methods that have both. The methods disagree on it if two put it in opposite orders, each by more than any stated margin, and it's otherwise too close to tell if one is within that margin. Signs are counted likewise. A percentage is null where the mean size is within the margin. Agreement between methods doesn't show that they're right.", "quantities": [{"quantity": "the vertical ionisation energy, in eV", "methods_and_checks": ["Single points in PySCF, in a triple-zeta basis with diffuse functions (quadruple zeta for CCSD(T)), on ωB97X-D3(BJ) structures, with a shared spin–orbit shift and, unless the value is vertical, zero-point energy. A member may never have been made. The check that follows covers only the members that are marked as within it. On 24 measured vertical ionisation energies of transition metals' compounds (d⁰ and d¹⁰ halides and oxides, metallocenes and two carbonyls), ωB97M-V is off by a mean of 0.22 eV (2.3%), which passes the limit of 5% that was set beforehand, as do its trends."], "members": [{"member": "MoO2", "note": "In the reference determinant of B2GP-PLYP-D3(BJ), MoO2⁺ at the neutral's structure is a mixture of spins (⟨S²⟩ is 1.34, against 0.75 for a pure doublet), which makes B2GP-PLYP-D3(BJ) less sure.", "ωB97M-V": 8.78, "PBE0-D3(BJ)": 8.85, "r²SCAN-D4": 8.77, "B2GP-PLYP-D3(BJ)": 9.39, "CCSD(T)": 8.55}, {"member": "MoO2(NH2)", "ωB97M-V": 8.91, "PBE0-D3(BJ)": 8.87, "r²SCAN-D4": 8.72, "B2GP-PLYP-D3(BJ)": 8.49, "CCSD(T)": 8.69}, {"member": "MoO2(NH2)2", "note": "In the reference determinant of B2GP-PLYP-D3(BJ), MoO2(NH2)2⁺ at the neutral's structure is a mixture of spins (⟨S²⟩ is 0.97, against 0.75 for a pure doublet), which makes B2GP-PLYP-D3(BJ) less sure.", "ωB97M-V": 9.83, "PBE0-D3(BJ)": 9.58, "r²SCAN-D4": 9.41, "B2GP-PLYP-D3(BJ)": 9.74, "CCSD(T)": 9.69}], "agreement": {"margin": 0.05, "all methods": {"on_each_member's_sign": {"agree": 3, "disagree": 0}, "on_each_pair's_order": {"agree": 2, "disagree": 1}}, "PBE0-D3(BJ) against ωB97M-V": {"on_each_member's_sign": {"agree": 3, "disagree": 0}, "on_each_pair's_order": {"agree": 2, "disagree": 0, "too_close_to_tell": 1}, "mean_difference": -0.0733, "mean_absolute_difference_as_percent_of_the_mean_size": 1.3, "mean_absolute_difference_in_changes_between_members_as_percent_of_their_mean_size": 30.5}, "r²SCAN-D4 against ωB97M-V": {"on_each_member's_sign": {"agree": 3, "disagree": 0}, "on_each_pair's_order": {"agree": 2, "disagree": 0, "too_close_to_tell": 1}, "mean_difference": -0.207, "mean_absolute_difference_as_percent_of_the_mean_size": 2.3, "mean_absolute_difference_in_changes_between_members_as_percent_of_their_mean_size": 39.0}, "B2GP-PLYP-D3(BJ) against ωB97M-V": {"on_each_member's_sign": {"agree": 3, "disagree": 0}, "on_each_pair's_order": {"agree": 2, "disagree": 1}, "mean_difference": 0.0333, "mean_absolute_difference_as_percent_of_the_mean_size": 4.1, "mean_absolute_difference_in_changes_between_members_as_percent_of_their_mean_size": 98.1}, "CCSD(T) against ωB97M-V": {"on_each_member's_sign": {"agree": 3, "disagree": 0}, "on_each_pair's_order": {"agree": 3, "disagree": 0}, "mean_difference": -0.197, "mean_absolute_difference_as_percent_of_the_mean_size": 2.1, "mean_absolute_difference_in_changes_between_members_as_percent_of_their_mean_size": 8.6}}}, {"quantity": "the adiabatic ionisation energy, in eV", "methods_and_checks": ["Single points in PySCF, in a triple-zeta basis with diffuse functions (quadruple zeta for CCSD(T)), on ωB97X-D3(BJ) structures, with a shared spin–orbit shift and, unless the value is vertical, zero-point energy. A member may never have been made. Each ion has the lowest form that any start reached. Other isomers weren't searched for, and may lie lower. The check that follows covers only the members that are marked as within it. On 23 measured adiabatic ionisation energies of transition metals' compounds (small oxides, carbonyls, Cp compounds and three monofluorides), ωB97M-V is off by a mean of 0.22 eV (2.9%), which passes the limit of 5% that was set beforehand, as do its trends."], "members": [{"member": "MoO2", "note": "It's within the check. In the reference determinant of B2GP-PLYP-D3(BJ), MoO2⁺ is a mixture of spins (⟨S²⟩ is 0.91, against 0.75 for a pure doublet), which makes B2GP-PLYP-D3(BJ) less sure.", "ωB97M-V": 8.63, "PBE0-D3(BJ)": 8.69, "r²SCAN-D4": 8.65, "B2GP-PLYP-D3(BJ)": 8.6, "CCSD(T)": 8.46}, {"member": "MoO2(NH2)", "ωB97M-V": 8.61, "PBE0-D3(BJ)": 8.53, "r²SCAN-D4": 8.43, "B2GP-PLYP-D3(BJ)": 8.26, "CCSD(T)": 8.46}, {"member": "MoO2(NH2)2", "ωB97M-V": 9.57, "PBE0-D3(BJ)": 9.45, "r²SCAN-D4": 9.33, "B2GP-PLYP-D3(BJ)": 9.44, "CCSD(T)": 9.5}], "agreement": {"margin": 0.05, "all methods": {"on_each_member's_sign": {"agree": 3, "disagree": 0}, "on_each_pair's_order": {"agree": 2, "disagree": 0, "too_close_to_tell": 1}}, "PBE0-D3(BJ) against ωB97M-V": {"on_each_member's_sign": {"agree": 3, "disagree": 0}, "on_each_pair's_order": {"agree": 2, "disagree": 0, "too_close_to_tell": 1}, "mean_difference": -0.0467, "mean_absolute_difference_as_percent_of_the_mean_size": 1.0, "mean_absolute_difference_in_changes_between_members_as_percent_of_their_mean_size": 18.7}, "r²SCAN-D4 against ωB97M-V": {"on_each_member's_sign": {"agree": 3, "disagree": 0}, "on_each_pair's_order": {"agree": 2, "disagree": 0, "too_close_to_tell": 1}, "mean_difference": -0.133, "mean_absolute_difference_as_percent_of_the_mean_size": 1.6, "mean_absolute_difference_in_changes_between_members_as_percent_of_their_mean_size": 27.1}, "B2GP-PLYP-D3(BJ) against ωB97M-V": {"on_each_member's_sign": {"agree": 3, "disagree": 0}, "on_each_pair's_order": {"agree": 2, "disagree": 0, "too_close_to_tell": 1}, "mean_difference": -0.17, "mean_absolute_difference_as_percent_of_the_mean_size": 1.9, "mean_absolute_difference_in_changes_between_members_as_percent_of_their_mean_size": 33.3}, "CCSD(T) against ωB97M-V": {"on_each_member's_sign": {"agree": 3, "disagree": 0}, "on_each_pair's_order": {"agree": 2, "disagree": 0, "too_close_to_tell": 1}, "mean_difference": -0.13, "mean_absolute_difference_as_percent_of_the_mean_size": 1.5, "mean_absolute_difference_in_changes_between_members_as_percent_of_their_mean_size": 10.4}}}, {"quantity": "the adiabatic electron affinity, in eV", "methods_and_checks": ["Single points in PySCF, in a triple-zeta basis with diffuse functions (quadruple zeta for CCSD(T)), on ωB97X-D3(BJ) structures, with a shared spin–orbit shift and, unless the value is vertical, zero-point energy. A member may never have been made. Each ion has the lowest form that any start reached. Other isomers weren't searched for, and may lie lower. The check that follows covers only the members that are marked as within it. On 36 measured adiabatic electron affinities of transition metals' compounds (mostly oxides and carbonyls, with only two halides), ωB97M-V is off by a mean of 0.20 eV (9.8%), which passes the limit of 12% that was set beforehand, as do its trends."], "members": [{"member": "MoO2", "note": "It's within the check.", "ωB97M-V": 2.09, "PBE0-D3(BJ)": 2.06, "r²SCAN-D4": 1.97, "B2GP-PLYP-D3(BJ)": 1.87, "CCSD(T)": 2.07}, {"member": "MoO2(NH2)", "ωB97M-V": 1.71, "PBE0-D3(BJ)": 1.48, "r²SCAN-D4": 1.39, "B2GP-PLYP-D3(BJ)": 1.53, "CCSD(T)": 1.69}, {"member": "MoO2(NH2)2", "ωB97M-V": 1.19, "PBE0-D3(BJ)": 1.03, "r²SCAN-D4": 0.89, "B2GP-PLYP-D3(BJ)": 0.86, "CCSD(T)": 1.05}], "agreement": {"margin": 0.05, "all methods": {"on_each_member's_sign": {"agree": 3, "disagree": 0}, "on_each_pair's_order": {"agree": 3, "disagree": 0}}, "PBE0-D3(BJ) against ωB97M-V": {"on_each_member's_sign": {"agree": 3, "disagree": 0}, "on_each_pair's_order": {"agree": 3, "disagree": 0}, "mean_difference": -0.14, "mean_absolute_difference_as_percent_of_the_mean_size": 8.4, "mean_absolute_difference_in_changes_between_members_as_percent_of_their_mean_size": 22.2}, "r²SCAN-D4 against ωB97M-V": {"on_each_member's_sign": {"agree": 3, "disagree": 0}, "on_each_pair's_order": {"agree": 3, "disagree": 0}, "mean_difference": -0.247, "mean_absolute_difference_as_percent_of_the_mean_size": 14.8, "mean_absolute_difference_in_changes_between_members_as_percent_of_their_mean_size": 22.2}, "B2GP-PLYP-D3(BJ) against ωB97M-V": {"on_each_member's_sign": {"agree": 3, "disagree": 0}, "on_each_pair's_order": {"agree": 3, "disagree": 0}, "mean_difference": -0.243, "mean_absolute_difference_as_percent_of_the_mean_size": 14.6, "mean_absolute_difference_in_changes_between_members_as_percent_of_their_mean_size": 16.7}, "CCSD(T) against ωB97M-V": {"on_each_member's_sign": {"agree": 3, "disagree": 0}, "on_each_pair's_order": {"agree": 3, "disagree": 0}, "mean_difference": -0.06, "mean_absolute_difference_as_percent_of_the_mean_size": 3.6, "mean_absolute_difference_in_changes_between_members_as_percent_of_their_mean_size": 13.3}}}, {"quantity": "the peak of the total cross section for ionisation by electrons, in Å²", "methods_and_checks": ["The binary-encounter-Bethe (BEB) model, on PySCF's Hartree–Fock orbitals with its threshold moved to DFT's ionisation energy, or on G₀W₀'s levels from ωB97X-D3(BJ). Both have core potentials beyond Ne. On 1 measured peak cross section of a transition metal's compound, BEB on Hartree–Fock's levels is off by 0.30 Å² (2.0%), but that is too few to judge."], "members": [{"member": "MoO2", "BEB on Hartree–Fock's levels": 7.2, "BEB on G₀W₀'s levels": 8.56}, {"member": "MoO2(NH2)", "BEB on Hartree–Fock's levels": 8.93, "BEB on G₀W₀'s levels": 10.6}, {"member": "MoO2(NH2)2", "BEB on Hartree–Fock's levels": 11.2, "BEB on G₀W₀'s levels": 13.3}], "agreement": {"BEB on G₀W₀'s levels against BEB on Hartree–Fock's levels": {"on_each_member's_sign": {"agree": 3, "disagree": 0}, "on_each_pair's_order": {"agree": 3, "disagree": 0}, "mean_difference": 1.71, "mean_absolute_difference_as_percent_of_the_mean_size": 18.8, "mean_absolute_difference_in_changes_between_members_as_percent_of_their_mean_size": 18.5}}}, {"quantity": "the mean static electronic polarisability, in Å³", "methods_and_checks": ["ωB97M-V without its VV10 term, in PySCF, with all electrons in x2c-TZVPPall and diffuse functions. The polarisability is the electronic part alone, from the dipole in small static fields. The check that follows covers only the members that are marked as within it. On 16 measured polarisabilities (of hydrides, halides, three metallocenes and OsO4), ωB97M-V is off by a mean of 0.31 Å³ (3.6%), which passes the limit of 6% that was set beforehand, as do its trends."], "members": [{"member": "MoO2", "ωB97M-V": 7.73}, {"member": "MoO2(NH2)", "ωB97M-V": 8.15}, {"member": "MoO2(NH2)2", "ωB97M-V": 9.57}]}]}